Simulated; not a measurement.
{"formula": "BaO2", "space_group": "I4/mmm", "property": "relaxed structure and ground state", "method": {"name": "r²SCAN0", "program": "dft", "in_general": "The crystal is relaxed with density functional theory in a plane-wave PAW code, using r²SCAN0, a hybrid of r²SCAN with a quarter of exact exchange, with spin. DFT starts from a learned potential's guess (PET-MAD or PET-OMat) where that lies near the starting structure, and from the starting structure too where the guess goes far. A few collinear magnetic orders are tried wherever a moment survives, and the relaxation keeps the starting symmetry unless such an order lowers it. All this is at 0 K, for perfectly ordered crystals, without zero-point energy, spin–orbit coupling, a Hubbard U or long-range dispersion forces. Here r²SCAN relaxes each crystal first and searches its magnetic orders. r²SCAN0 then relaxes it again on a coarser k-mesh, and its energy is corrected to the usual mesh by the change that r²SCAN shows between the two. In HSE06, where we tested it, that leaves an error of about 2 meV per atom in an insulator, and up to 20 in a metal. Where both functionals give a crystal no moments and a gap of over 0.15 eV, and r²SCAN shows that the coarser mesh displaces its structure, that is corrected in the same way."}, "structure": {"cell": {"a": 3.793, "c": 6.819}, "sites": [["Ba", "2a", 0, 0, 0], ["O", "4e", 0, 0, 0.3934]], "relaxed_in": "r²SCAN0", "starting_structure": "a measured one from the Crystallography Open Database", "before_relaxation": {"space_group": "I4/mmm", "cell": {"a": 3.811, "c": 6.822}, "sites": [["Ba", "2a", 0, 0, 0], ["O", "4e", 0, 0, 0.391]]}}, "values": {"volume_Å3_per_atom": 16.35, "density_g_per_cm3": 5.73, "formation_energy_eV_per_atom": -2.073, "band_gap_eV": 4.74, "least_direct_gap_eV": 4.74, "magnetic_order": "none"}, "measured": ["Measured at an unlisted temperature: a = 3.811 Å and c = 6.822 Å (Wong-Ng and Roth, Physica C Superconductivity, 1994; COD 9013413). The relaxed volume is 1.0% smaller. In the measured cell, the relaxed fractional coordinates put every atom within 0.02 Å of its measured place."], "notes_on_the_results": {"notes": ["Relaxed BaO₂: space group I4/mmm, 3 atoms in the primitive cell, 16.35 Å³ per atom, 5.73 g/cm³", "Neighbours: Ba has 10 O (2 at 2.68 and 8 at 2.78 Å). O has 1 O at 1.45 Å and 5 Ba (1 at 2.68 and 4 at 2.78 Å). The shortest Ba–Ba distance is 3.79 Å.", "Formation energy: −2.073 eV per atom, from bcc Ba (space group Im-3m) and O₂ molecules.", "Magnetism: no moments.", "r²SCAN had relaxed the crystal to 16.59 Å³ per atom.", "Band gap (r²SCAN0): 4.74 eV, direct, at the zone-boundary point k = (0, 0, 1). On this structure r²SCAN's gap is 2.58 eV, and direct. Here k is in the reciprocal axes of the conventional cell."]}, "run_times": {"this_calculation": ["The learned potential PET-MAD, first guess at the structure, which DFT may not use (3 atoms): 10 s on 4 vCPUs (AMD EPYC).", "r²SCAN single point, 4 runs (3 atoms): from 2 s (5×5×5 k-mesh) to 6 s (200 k-points, spin-polarised) on 4 vCPUs (Intel Xeon), summing to 16 s.", "r²SCAN relaxation (3 atoms, 200 k-points, 7 steps): 12 s on 4 vCPUs (Intel Xeon).", "r²SCAN0 relaxation (3 atoms, 5×5×5 k-mesh, 5 steps): 17 s on 16 vCPUs (AMD EPYC).", "r²SCAN single point with band energies, 2 runs (3 atoms, 200 k-points): 2 s (bands at 3 k-points) and 3 s (bands at 105 k-points) on 4 vCPUs (Intel Xeon).", "r²SCAN0 single point with band energies (3 atoms, 6×6×6 k-mesh, bands at 1 k-point): 9 s on 16 vCPUs (AMD EPYC).", "Together these used 9.8 vCPU-minutes."]}}